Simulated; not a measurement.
{"formula": "Ti", "space_group": "Fmmm", "property": "relaxed structure and formation energy", "method": {"name": "r²SCAN", "program": "dft", "known_error": "On elements in our tests, it missed measured volumes by 1.5% on average."}, "notes": ["A learned potential took the relaxation's first steps, and DFT finished it. No distortion of lower symmetry was looked for, except any that an order of spins or orbitals brings, so the crystal may be unstable against one.", "The hull is built from a list of measured and predicted phases of these elements, in the same method. Most of those were relaxed by a learned potential and then loosely by DFT, which in a few left the potential's cell as it was.", "In our tests the cohesive energies of 22 transition metals missed by 0.4 eV per atom on average, and a compound carries its elements' errors in proportion.", "The states at the Fermi level are averaged over about 0.1 eV.", "A non-collinear magnetic order, of which none was calculated, may be lower.", "r²SCAN can give a metal moments that are too large, or that the real one lacks, and can choose the wrong order."], "caution": "Some of these results are doubtful; see the notes after them.", "values": {"formation_energy_eV_per_atom": 0.075, "energy_above_hull_meV_per_atom": 81, "cohesive_energy_eV_per_atom": 4.61, "band_gap_eV": 0.0, "states_at_fermi_level_per_eV_per_atom": 1.12, "unenhanced_sommerfeld_coefficient_mJ_per_K2_per_mol_of_atoms": 2.63, "density_g_per_cm3": 4.51, "volume_Å3_per_atom": 17.63, "magnetic_order": "antiferromagnetic", "kind_of_order_is_decided_in_this_method": true, "net_moment_μB_per_formula_unit": 0.0, "dimensions_of_bonding": 3, "is_polar": false, "nearest_neighbours_Å": {"Ti–Ti": 2.75}, "neighbours": {"Ti": "14 Ti at 2.75 to 3.41 Å"}}, "measured": ["Measured on Ti (hex, P63/mmc): Sommerfeld coefficient 3.5 mJ/(K²·mol of atoms).", "Measured on Ti (P63/mmc): Sommerfeld coefficient 3.47 mJ/(K²·mol of atoms) (low-temperature calorimetry).", "Measured on Ti (hcp, P63/mmc): Sommerfeld coefficient 3.35 mJ/(K²·mol of atoms) (specific heat).", "Measured on Ti (P63/mmc): band gap 0 eV (a metal, no gap).", "Measured on Ti (hexagonal): band gap 0 eV (a metal, no gap).", "Measured on Ti (P63/mmc): cohesive energy 473 kJ/mol (298 K).", "Measured on Ti (P63/mmc): cohesive energy 4.87 eV per atom (heat of atomization).", "Measured on Ti (α (hcp), P63/mmc): cohesive energy 4.85 eV per atom.", "Measured on Ti (phase not stated): density 4510 kg/m³, or 4.51 g/cm³ (100 K).", "Measured on Ti (hcp, P63/mmc): density 4.507 g/cm³ (293 K).", "Measured on Ti (P63/mmc): density 4.5 g/cm³ (298 K).", "Measured on Ti (P63/mmc): volume 17.66 Å³/atom (diffraction).", "Measured on Ti (P63/mmc): volume 17.64 Å³/atom (diffraction)."], "structure": {"cell": {"a": 3.406, "b": 4.308, "c": 4.805}, "sites": [["Ti", "4a", 0, 0, 0]], "relaxed_in": "r²SCAN", "before_relaxation": {"source": "a calculated one from the Materials Project", "space_group": "Im-3m", "cell": {"a": 3.252}, "sites": [["Ti", "2a", 0, 0, 0]]}}, "notes_on_the_results": {"notes": ["The crystal's relaxation began in space group Im-3m with 1 atom in the primitive cell, and didn't keep that symmetry.", "The formation energy is relative to ω-Ti (lower in r²SCAN than its usual form).", "The crystal lies 81 meV per atom above another structure of this formula, one from the Materials Project in space group P6/mmm. That structure has a formation energy of −0.006 eV per atom and 17.2 Å³ per atom, and is listed with 3 atoms in its primitive cell. On its own mesh of k-points, that structure's gap is zero in r²SCAN. The Materials Project or the COD lists a sample in that space group.", "Against the structure on which the magnetic orders were first compared, the lowest one's relaxation strains the crystal by up to 7.8%."]}, "run_times": {"relaxation_and_ground_state": ["r²SCAN single point, 11 runs: from 2 s (1 atom, 8×8×8 k-mesh, spin-polarised) to 24 s (4 atoms, 1,024 k-points, spin-polarised, light settings) on 4 vCPUs (AMD EPYC), summing to 73 s.", "r²SCAN relaxation, 3 runs (spin-polarised): from 11 s (1 atom, 18×18×18 k-mesh, 5 steps) to 26 s (1 atom, 23×23×23 k-mesh, 4 steps) on 4 vCPUs (AMD EPYC), summing to 50 s.", "r²SCAN relaxation, 4 runs (spin-polarised): from 20 s (2 atoms, 2,700 k-points, 11 steps) to 28 s (2 atoms, 2,592 k-points, 4 steps) on 16 vCPUs, summing to 88 s.", "r²SCAN single point with band energies (2 atoms, 5,488 k-points, bands at 900 k-points, spin-polarised): 15 s on 16 vCPUs (Intel Xeon).", "Together these used 36 vCPU-minutes."]}}